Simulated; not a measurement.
{"material": "amorphous SiO₂/largely crystalline HfO₂ with an oxide layer of 75% La and 25% P", "family": "dipole layers between amorphous silica and largely crystalline hafnia", "design": {"dopant": "La", "codopant": "P", "share": 25}, "added_cations_1e14_per_cm2": {"La": 5.44, "P": 1.81}, "method": "Learned potentials made this structure. NEP89 quenched the two films, and PET-MAD relaxed them, and then, with every mass set to 25 u, melted the middle of the stack at 5000 K, held it at 3200 K for 4.5 ps, cooled it to 1400 K in 9 ps and then to 100 K, and relaxed it. r²SCAN at 500 eV (PAW, Γ point, dipole correction) then relaxed it for up to 12 steps, towards 0.12 eV/Å. Atoms tagged 0 stayed where the potentials put them, and those tagged 2 moved as one body. The undoped stacks' and crystalline oxides' values were calculated beforehand in the DFT code, with the same PAW files. A threshold shift is the vacuum step of a blank, which is the same stack with a layer of HfO₂, less this stack's. In trials with P alone, no chain of bonds joined the silica to the hafnia in 3 of 16 cells. The shift of such a cell is that of two separate faces with the oxide between them, and not of a bonded gate stack.", "check_against_measurements": "This method missed its check: for six elements, differences between mean shifts were 0.32 V off, where 0.25 was allowed and predicting no change gives 0.44. That supports a large change's direction, and not its size. The other quantities are unchecked. No measured shift was compared for P.", "limits": "There is no silicon channel, gate metal or fixed charge, and the layer was put at the interface by hand. The potentials have no explicit long-range electrostatics. PET-MAD's energies favour large dipoles more than r²SCAN's do, so it probably exaggerates differences between layers. The slab's free faces can set its gap. The melt's height is fixed by an assumed volume for each oxide, which the added thickness mostly repeats.", "note": "This is one small glass. Its step scatters from glass to glass by 0.6 to 1.2 V, depending on the layer, so only the mean of many is a prediction. A state's shares are as the DFT code divides it among the atoms, and another division would give other shares.", "zero_of_the_shifts": "The blank only adds HfO₂ to HfO₂, which should shift nothing, yet its vacuum step lies 0.26 ± 0.05 V from that of the stack with no layer, for an unknown cause. So the zero of these shifts is unsure by about that much, and those from the blank were mostly more negative than the measured ones.", "threshold_shift_of_all_cells_V": {"mean": -0.515, "standard_error": 0.074, "cells": 128, "mean_from_the_stack_with_no_layer": -0.25}, "r2SCAN": {"vacuum_step_hafnia_less_silica_eV": -2.5, "slab_gap_eV": 3.505, "highest_filled_state_shares": {"O": 0.94, "Si": 0.04, "Hf": 0.0, "P": 0.0, "La": 0.02}, "lowest_empty_state_shares": {"O": 0.39, "Si": 0.0, "Hf": 0.6, "P": 0.0, "La": 0.01}, "threshold_shift_V": 1.766, "largest_force_left_eV_per_angstrom": 0.082, "dopants": {"La": {"effective_coordination_number": 5.18, "oxygen_bond_angstrom": 2.395, "share_of_its_oxygens_on_Si": 0.38, "share_of_its_oxygens_on_Hf": 0.52}, "P": {"effective_coordination_number": 3.9, "oxygen_bond_angstrom": 1.54, "share_of_its_oxygens_on_Si": 0.0, "share_of_its_oxygens_on_Hf": 0.5}}, "Si_O_Si_bridges": 43, "oxygens_on_one_Si": 10, "O_O_bonds": 0}, "structure_from_the_learned_potentials": {"cell_angstrom": [10.5, 10.5, 30.0], "elements": "O O Si O O O O O O O Si O O O Si Si O O Si Si O O Si Si O O Si O Si Si O Si Si Si Si Si O Si Si O Si O Si O O O O O Si O O O O O O Si O O O O O O O Si O O Si O O O O O O Hf Hf Hf O O O Hf O O O O O Hf O O O Hf Hf Hf O O O Hf O O O O O Hf O O O O O O O Hf O O O O Hf O Hf O O Hf Hf O O O Hf O O O O O Hf O Hf Hf Hf Hf O Hf O O O Hf O Hf O P O O La La O O La O La O P La O O O La O O O O", "tags": "1010001011010010111101101000001110001111111110101111000010000010000101112211222121112211111212222121121221212212111112122111222222211112111222211111111111111111111111", "positions_angstrom": [[8.671, 8.559, 10.254], [10.096, 2.97, 6.214], [1.273, 9.918, 11.342], [10.276, 7.886, 8.337], [8.275, 9.634, 7.694], [0.673, 5.413, 7.456], [8.146, 4.431, 10.592], [6.567, 9.819, 5.549], [1.066, 6.276, 9.88], [0.715, 0.665, 12.243], [7.968, 6.648, 6.563], [7.906, 4.578, 13.764], [10.433, 0.871, 7.758], [6.603, 4.826, 8.555], [8.736, 5.95, 13.712], [10.237, 1.318, 6.204], [4.489, 4.295, 13.034], [5.944, 1.875, 12.318], [6.176, 1.89, 10.622], [2.104, 5.504, 10.845], [8.426, 7.992, 5.707], [3.507, 2.314, 11.444], [4.512, 2.715, 12.687], [3.906, 7.888, 8.113], [3.137, 6.499, 11.497], [9.047, 0.356, 5.579], [1.273, 0.52, 8.59], [5.052, 3.951, 6.733], [8.095, 9.594, 6.081], [8.754, 8.41, 8.646], [5.354, 0.497, 10.27], [4.442, 9.656, 10.804], [3.142, 2.737, 9.887], [2.573, 0.771, 6.05], [4.541, 2.48, 7.184], [5.128, 10.182, 6.214], [2.901, 9.938, 11.371], [10.137, 1.848, 12.483], [9.276, 8.296, 11.77], [9.036, 6.766, 12.341], [6.615, 4.826, 10.186], [5.291, 9.094, 12.054], [0.868, 4.48, 13.537], [2.74, 4.293, 9.937], [1.202, 4.818, 12.034], [2.347, 10.496, 7.485], [4.176, 2.189, 14.217], [4.578, 6.407, 7.964], [8.877, 3.132, 9.994], [9.976, 2.57, 11.036], [6.119, 6.094, 10.958], [7.693, 1.915, 9.994], [7.896, 7.128, 8.132], [5.435, 1.147, 6.896], [3.135, 2.264, 6.388], [9.962, 4.317, 7.176], [8.466, 9.255, 12.75], [4.354, 2.448, 8.791], [2.32, 7.533, 7.874], [6.473, 6.124, 6.206], [8.878, 5.3, 6.453], [1.109, 0.936, 5.369], [4.198, 8.62, 9.556], [0.96, 6.769, 8.35], [9.624, 3.639, 8.623], [4.681, 8.892, 7.099], [5.628, 5.337, 7.356], [1.911, 1.83, 9.342], [3.78, 10.468, 5.29], [0.397, 8.621, 11.812], [8.765, 1.487, 13.243], [0.867, 10.024, 9.765], [5.79, 5.636, 22.699], [7.045, 2.134, 24.281], [6.827, 6.294, 16.288], [5.925, 1.945, 20.395], [8.513, 5.638, 22.886], [5.791, 2.134, 22.699], [5.753, 0.385, 24.656], [3.919, 3.994, 15.141], [5.751, 7.391, 24.655], [1.742, 7.566, 20.322], [5.267, 5.405, 15.409], [7.574, 7.515, 17.777], [0.498, 3.886, 24.647], [9.629, 7.386, 23.174], [2.078, 3.935, 20.856], [2.04, 5.53, 18.86], [7.556, 2.524, 19.441], [3.326, 7.24, 19.112], [8.682, 3.944, 18.691], [7.047, 9.133, 24.281], [4.68, 0.427, 21.139], [3.265, 2.137, 22.895], [5.793, 9.131, 22.697], [9.628, 3.886, 23.173], [0.499, 0.386, 24.648], [9.521, 9.943, 16.799], [8.515, 9.135, 22.887], [4.934, 3.852, 20.925], [4.612, 5.645, 19.002], [4.377, 7.389, 23.185], [6.924, 7.625, 20.611], [8.194, 7.384, 24.704], [2.94, 3.886, 24.707], [4.44, 7.318, 21.021], [5.752, 3.888, 24.656], [1.821, 2.407, 18.861], [8.192, 3.886, 24.699], [1.79, 9.135, 24.28], [7.528, 5.287, 19.794], [0.498, 7.386, 24.648], [3.691, 7.905, 14.618], [9.937, 5.694, 18.923], [8.501, 7.101, 19.508], [4.29, 9.02, 19.045], [0.899, 2.128, 20.636], [0.541, 5.63, 22.691], [10.263, 5.465, 14.284], [1.791, 5.634, 24.279], [7.046, 5.636, 24.28], [9.837, 7.284, 21.087], [1.944, 0.293, 20.485], [7.572, 4.609, 17.072], [9.628, 0.387, 23.175], [3.263, 9.139, 22.895], [2.939, 0.387, 24.71], [3.264, 5.638, 22.893], [0.538, 2.134, 22.693], [8.194, 0.385, 24.702], [4.379, 0.387, 23.186], [9.964, 0.498, 21.03], [5.8, 5.737, 20.625], [0.594, 9.345, 20.556], [5.572, 9.194, 20.584], [4.379, 3.889, 23.184], [2.072, 4.626, 14.624], [3.342, 3.833, 19.121], [3.858, 9.834, 16.316], [0.54, 9.131, 22.693], [8.511, 2.135, 22.887], [1.792, 2.136, 24.279], [2.937, 7.386, 24.708], [0.76, 5.571, 20.526], [0.259, 2.958, 13.589], [4.054, 8.342, 16.003], [1.153, 9.604, 18.229], [9.948, 3.514, 17.147], [4.923, 6.713, 12.741], [6.856, 10.443, 13.5], [3.258, 7.468, 17.059], [9.591, 8.852, 19.027], [0.906, 5.343, 16.795], [3.223, 3.894, 17.03], [8.484, 2.881, 15.218], [9.986, 3.751, 20.682], [10.366, 8.994, 17.615], [3.09, 0.48, 18.258], [8.016, 6.908, 14.834], [5.724, 3.467, 10.543], [5.611, 8.117, 16.24], [7.153, 9.932, 17.326], [0.134, 7.648, 16.995], [7.193, 0.937, 15.665], [6.661, 0.014, 19.568], [4.613, 2.202, 18.926]]}, "structure_after_r2SCAN": {"cell_angstrom": [10.5, 10.5, 30.0], "elements": "O O Si O O O O O O O Si O O O Si Si O O Si Si O O Si Si O O Si O Si Si O Si Si Si Si Si O Si Si O Si O Si O O O O O Si O O O O O O Si O O O O O O O Si O O Si O O O O O O Hf Hf Hf O O O Hf O O O O O Hf O O O Hf Hf Hf O O O Hf O O O O O Hf O O O O O O O Hf O O O O Hf O Hf O O Hf Hf O O O Hf O O O O O Hf O Hf Hf Hf Hf O Hf O O O Hf O Hf O P O O La La O O La O La O P La O O O La O O O O", "tags": "1010001011010010111101101000001110001111111110101111000010000010000101112211222121112211111212222121121221212212111112122111222222211112111222211111111111111111111111", "positions_angstrom": [[8.703, 8.576, 10.257], [10.096, 2.97, 6.214], [1.346, 9.845, 11.308], [10.276, 7.886, 8.337], [8.275, 9.634, 7.694], [0.673, 5.413, 7.456], [8.172, 4.345, 10.597], [6.567, 9.819, 5.549], [1.06, 6.275, 9.874], [0.801, 0.59, 12.21], [7.968, 6.648, 6.563], [8.038, 4.451, 13.583], [10.433, 0.871, 7.758], [6.603, 4.826, 8.555], [8.853, 5.829, 13.552], [10.237, 1.318, 6.204], [4.585, 4.235, 12.906], [5.987, 1.8, 12.2], [6.187, 1.855, 10.505], [2.119, 5.478, 10.78], [8.426, 7.992, 5.707], [3.515, 2.28, 11.386], [4.582, 2.654, 12.571], [3.906, 7.888, 8.113], [3.144, 6.452, 11.472], [9.047, 0.356, 5.579], [1.273, 0.52, 8.59], [5.052, 3.951, 6.733], [8.095, 9.594, 6.081], [8.754, 8.41, 8.646], [5.358, 0.464, 10.169], [4.487, 9.636, 10.756], [3.127, 2.733, 9.85], [2.573, 0.771, 6.05], [4.541, 2.48, 7.184], [5.128, 10.182, 6.214], [2.968, 9.9, 11.359], [10.214, 1.759, 12.382], [9.367, 8.207, 11.727], [9.176, 6.636, 12.191], [6.664, 4.785, 10.171], [5.378, 9.076, 11.976], [0.95, 4.375, 13.422], [2.775, 4.298, 9.861], [1.225, 4.711, 11.916], [2.347, 10.496, 7.485], [4.26, 2.131, 14.106], [4.578, 6.407, 7.964], [8.89, 3.065, 9.95], [10.011, 2.458, 10.94], [6.231, 6.083, 10.928], [7.699, 1.867, 9.877], [7.896, 7.128, 8.132], [5.435, 1.147, 6.896], [3.135, 2.264, 6.388], [9.962, 4.317, 7.176], [8.56, 9.066, 12.801], [4.354, 2.448, 8.791], [2.32, 7.533, 7.874], [6.473, 6.124, 6.206], [8.878, 5.3, 6.453], [1.109, 0.936, 5.369], [4.226, 8.577, 9.553], [0.96, 6.769, 8.35], [9.624, 3.639, 8.623], [4.681, 8.892, 7.099], [5.628, 5.337, 7.356], [1.89, 1.84, 9.326], [3.78, 10.468, 5.29], [0.481, 8.545, 11.772], [8.836, 1.389, 13.115], [0.923, 9.986, 9.745], [6.05, 5.611, 22.432], [7.304, 2.109, 24.014], [6.948, 6.221, 16.109], [6.143, 1.913, 20.131], [8.773, 5.613, 22.619], [6.05, 2.109, 22.431], [6.012, 0.36, 24.388], [4.05, 3.948, 14.968], [6.011, 7.366, 24.388], [1.977, 7.556, 20.088], [5.378, 5.382, 15.227], [7.748, 7.451, 17.554], [0.758, 3.861, 24.38], [9.889, 7.361, 22.906], [2.302, 3.898, 20.62], [2.275, 5.513, 18.654], [7.796, 2.473, 19.232], [3.559, 7.212, 18.876], [8.884, 3.906, 18.468], [7.307, 9.108, 24.014], [4.905, 0.401, 20.873], [3.525, 2.112, 22.628], [6.053, 9.106, 22.43], [9.887, 3.861, 22.906], [0.758, 0.36, 24.381], [9.758, 9.925, 16.537], [8.774, 9.11, 22.62], [5.153, 3.831, 20.679], [4.864, 5.626, 18.729], [4.637, 7.364, 22.918], [7.151, 7.6, 20.353], [8.454, 7.359, 24.436], [3.199, 3.861, 24.44], [4.673, 7.286, 20.766], [6.011, 3.863, 24.389], [2.047, 2.384, 18.62], [8.452, 3.861, 24.432], [2.049, 9.11, 24.013], [7.778, 5.254, 19.608], [0.757, 7.361, 24.381], [3.756, 7.924, 14.422], [10.158, 5.651, 18.675], [8.723, 7.065, 19.256], [4.533, 8.99, 18.791], [1.114, 2.096, 20.373], [0.8, 5.605, 22.424], [10.361, 5.357, 14.186], [2.051, 5.609, 24.012], [7.306, 5.611, 24.013], [10.07, 7.264, 20.825], [2.161, 0.271, 20.235], [7.712, 4.544, 16.901], [9.888, 0.362, 22.908], [3.522, 9.114, 22.628], [3.198, 0.362, 24.443], [3.523, 5.613, 22.626], [0.797, 2.109, 22.426], [8.454, 0.36, 24.435], [4.638, 0.362, 22.919], [10.183, 0.46, 20.77], [6.031, 5.707, 20.361], [0.817, 9.313, 20.269], [5.806, 9.168, 20.32], [4.639, 3.864, 22.916], [2.182, 4.537, 14.47], [3.561, 3.811, 18.887], [4.059, 9.821, 16.11], [0.799, 9.106, 22.426], [8.77, 2.11, 22.619], [2.051, 2.111, 24.012], [3.197, 7.361, 24.441], [0.983, 5.547, 20.274], [0.338, 2.86, 13.493], [4.219, 8.332, 15.781], [1.364, 9.571, 18.002], [10.132, 3.459, 16.949], [4.972, 6.693, 12.64], [6.943, 10.367, 13.345], [3.458, 7.454, 16.852], [9.788, 8.818, 18.756], [1.085, 5.313, 16.584], [3.371, 3.883, 16.842], [8.621, 2.804, 15.064], [10.208, 3.741, 20.484], [10.586, 8.97, 17.354], [3.319, 0.466, 18.017], [8.143, 6.783, 14.674], [5.753, 3.44, 10.507], [5.779, 8.082, 15.946], [7.369, 9.866, 17.092], [0.355, 7.62, 16.75], [7.293, 0.894, 15.517], [6.887, -0.008, 19.324], [4.851, 2.194, 18.658]]}, "run_times": ["melt and quench of 2 cells with the learned potential PET-MAD, 64 runs (166 atoms): 2,518 to 6,995 s each on 4 vCPUs (AMD EPYC, Intel Xeon).", "r²SCAN relaxation, 128 runs (166 atoms): 120 to 967 s each on 16 vCPUs (AMD EPYC, Intel Xeon).", "HSE06 single point, 4 runs (166 atoms): 465 to 1,938 s each on 16 vCPUs (AMD EPYC, Intel Xeon)."]}